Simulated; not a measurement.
{"formula": "CaNiAs2", "space_group": "I-4m2", "property": "orbital make-up of the electronic states", "method": {"name": "r²SCAN, with Löwdin's projections of the states", "program": "our DFT code", "known_error": "In our tests on 61 crystals, our DFT code and VASP agreed within 0.05 eV on a centre and 1 point on a share nine times in ten, but another choice of orbitals often changes a share by 10 to 60% of itself, and typically moves a centre by 0.1 eV, or by 0.3 for an early metal's d and 0.7 for a metal's p."}, "notes": ["Our DFT code projects the states on free atoms' orbitals, made orthogonal by Löwdin's method, and our own script averages over energy, so counts and shares are approximate.", "A shell's centre is the mean energy of the middle 80% of its filled states, over all its element's atoms, and its marks are the means around their 10% and 90% points. Its count includes its share of the bonds, so a formally empty shell has one too.", "Energies are from the Fermi level, and states are counted down to −12 eV, or −17 for As 4s and As 4p. A shell may have gaps between its marks, so its centre is a mean and needn't be a level. Weight in a distant band can pull a mark far out, and the centre too.", "Densities of states are of both spins, and are converged to about 5%, except beside narrow peaks and in dips. Those at the Fermi level are averaged over about 0.1 eV, so beside a steep edge they take in its tail.", "The rest of the states lies in shells that aren't named, such as most elements' outer s, or in no orbital, as between the atoms. Most metals' empty p shells aren't projected on, so their neighbours' counts and shares take in part of that weight.", "The empty d shell of Ca is projected on for the shares, and not for the counts.", "The d shell of Ca is wide enough to take in part of the neighbours' states, so its weight at the Fermi level can be too high."], "structure": {"cell": {"a": 4.006, "c": 9.632}, "sites": [["Ca", "2a", 0, 0, 0], ["Ni", "2c", 0, 0.5, 0.25], ["As", "4e", 0, 0, 0.3686]], "relaxed_in": "r²SCAN", "starting_structure": "a calculated one from the Alexandria database"}, "values": {"filled_shells": {"Ni 3d": {"electrons_per_atom": 8.9, "centre_eV": -2.05, "lower_mark_eV": -3.7, "upper_mark_eV": -0.7}, "As 4s": {"electrons_per_atom": 1.7, "centre_eV": -11.08, "lower_mark_eV": -12.6, "upper_mark_eV": -6.7}, "As 4p": {"electrons_per_atom": 3.9, "centre_eV": -3.18, "lower_mark_eV": -5.7, "upper_mark_eV": -0.7}}, "states_at_the_fermi_level_per_eV_per_atom": 0.5, "mean_states_per_eV_per_atom_in_ranges_from_the_fermi_level": {"−1.5 to 0 eV": 0.86, "−0.3 to 0 eV": 0.55, "0 to 0.3 eV": 0.44, "0 to 1.5 eV": 0.3}, "shares_at_the_fermi_level_percent": {"As 4p": 46, "Ni 3d": 33, "Ca 3d": 13, "As 4s": 3, "the rest": 5}, "states_at_the_fermi_level_per_eV_per_atom_of_its_element": {"Ca 3d": 0.25, "Ni 3d": 0.66, "As 4s": 0.034, "As 4p": 0.46}}, "ground_state": {"method": "r²SCAN", "program": "our DFT code", "energy_above_hull_meV_per_atom": 56, "magnetic_order": "none"}, "notes_on_the_results": {"notes": ["Within 1.5 eV of the Fermi level the density of states, per eV and atom and averaged over about 0.1 eV, is highest (1.61) at −1.45 eV. It stays above half of that from −1.68 to −0.83 eV, which reaches beyond those 1.5 eV. Within 1.5 eV of the Fermi level it is lowest (0.18) at +1.30 eV.", "The remaining notes are on the crystal's structure and ground state.", "Another structure of this formula, one from Alexandria in space group Cmcm, lies 17 meV per atom below the crystal."]}, "run_times": {"this_property": ["Our DFT code, r²SCAN single point with density of states, 2 runs (4 atoms, 10×10×10 k-mesh, 18×18×18 k-mesh for the density of states): 70 to 71 s each on 4 vCPUs (Intel Xeon).", "Of these, the runs added for the analysis of the shells (methods run: r²SCAN) used 4.7 vCPU-minutes.", "Of these, the runs added for the analysis of the Fermi level (methods run: r²SCAN) used 4.7 vCPU-minutes.", "A calculation may also rest on runs that weren't added for it."]}}